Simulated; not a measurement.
{"what": "One Ar atom of 25 eV hits bare Cu(111), along the normal, as an ion from a plasma would", "aimed_at": "point 2 of an evenly scattered sequence", "series": "Other records change one of the energy, the projectile, the angle, the aim and the surface.", "method": "Born–Oppenheimer dynamics on r²SCAN forces from plane-wave PAW DFT in VASP, at a cutoff of 400 eV, with the PAW files Cu and Ar_GW, the Γ point, Gaussian smearing of 0.2 eV and no dipole correction. Our script moved the atoms by velocity Verlet, with a varying time step. The slab was relaxed in r²SCAN, to forces of 0.03 eV/Å, and starts at rest, with no thermal or zero-point motion. The Ar arrives as a neutral atom with 25 eV far from the surface, and stands for an ion that has been neutralised on its way in. The atoms at the slab's back are on weak springs, with friction and a mass of at least 16 daltons, so that they take up the shock as a deep solid would. Atoms over 5.2 Å to the side of the first contact have a weaker friction, which takes up what would have spread sideways, unless the projectile has touched them or they're off their sites. Spin-polarised states are tried as atoms come loose, but only for H and for those with two or more unpaired electrons when free, and not always for fast ones, which can be taken out from 1 Å beyond a bond's length. If a trial's state is lower, and the atom or group that gains the moment is loose, that gets the difference back as motion, having been pulled back by too high a state. Otherwise the difference is lost. Whatever comes clear of the slab is taken out of the cell, and its energy is corrected for the rest of its way by calculating it and the slab apart. The run ends 60 fs after the last atom had 1 eV or was on its way out, or at a limit of time or steps. It goes on for up to 510 fs after the hardest collision while a halogen, or a projectile heavier than He, is driven in and most of the energy is potential, since it may then rebound. This one first stopped at 271 fs, and was continued in case a displaced atom had been slow only at its turning point. If a bond has changed, an atom other than H is over 2 Å from its place, or the slab has gained or lost an atom, it's then relaxed with its back held, which is a sudden quench.", "surface": "The slab was cut from the bulk crystal, with 5 atomic layers. The lowest 2 are held at the bulk's places. For this impact it was repeated sideways, to 2.58 times the area. The cell is Cu₁₅₅, over 170 Å², and 8.2 Å thick. Here only 31 atoms count as its back, and the rest are free.", "known_errors": "This is one trajectory, and no yield or mean. The first collision changes smoothly with the aim and the energy, but what leaves and what damage stays can change wholly with a shift of a few tenths of an Å, as a real surface's vibrations would bring. The surface is undamaged, where one under a plasma is soon disordered. The electrons stay in their ground state, so an ion's neutralisation energy and any heating of the electrons are left out. Along the part of its path that lies no more than 1 Å outside the slab, Lindhard and Scharff's formula puts the projectile's loss to them at 0.5 eV (2% of its energy), which is only a rough guide for so slow an atom. The usual cells' sizes and frictions were tested with the learned potential NEP89 and a ZBL repulsion, on 780 impacts of Ar at 25 to 75 eV on 13 surfaces, against cells of about 800 to 1,500 atoms, which for the amorphous ones were wider but no deeper. The projectile's fate was the same in 97%, and the energy that it kept differed by a mean 0.4% of the impact's. Where either cell lost an atom off its top, both lost as many in about 70%. The counts of broken bonds differed by 28% of their mean. In r²SCAN this method passed our check against measured scattering and trapping of noble gases on Pt and W, which doesn't test damage or sputtering. For Xe of 4 to 14 eV on Pt(111), the 89 of 96 trajectories that left at the measured angles lost a mean 47% of their energy, against 53% measured at 800 K (Rettner, Barker and Bethune, Phys. Rev. Lett. 67, 2183 (1991), read off a later replot). Their mean error was 11% of the loss, and 34% of its larger changes, of which 94% had the right sign. That met the mark that we had set beforehand. Of He atoms of 8, 15 and 25 eV on W(100), in a narrower cell of 64 atoms with the c(2×2) reconstruction, 0 of 32, 4 of 32, 9 of 32 weren't reflected, which a thin slab and a short run overstate, against 1%, 6%, 20% measured (van Gorkum and Kornelsen, Radiat. Eff. 52, 25 (1980)). That met the mark that we had set beforehand.", "depths": "Depths count down from the host's top, which is the highest atom of its own elements in the slab at rest, outside any loose molecule, and are negative above that. Bonds are judged by distance.", "first_atoms_near_the_line_of_flight_in_r²SCAN": [{"atom": "Cu", "depth_Å": 0.0, "off_the_line_by_Å": 1.39, "bonded_to": "9 Cu", "its_shortest_bond_Å": 2.51, "Bader_charge_e": -0.03}, {"atom": "Cu", "depth_Å": 0.0, "off_the_line_by_Å": 1.43, "bonded_to": "9 Cu", "its_shortest_bond_Å": 2.51, "Bader_charge_e": -0.03}, {"atom": "Cu", "depth_Å": 0.0, "off_the_line_by_Å": 1.54, "bonded_to": "9 Cu", "its_shortest_bond_Å": 2.51, "Bader_charge_e": -0.03}, {"atom": "Cu", "depth_Å": 2.08, "off_the_line_by_Å": 0.09, "bonded_to": "12 Cu", "its_shortest_bond_Å": 2.51, "Bader_charge_e": 0.03}], "outcome_in_r²SCAN": "The Ar is reflected, and keeps 1.26 eV (5.1% of its energy). Nothing else leaves within 546 fs. No bond is left broken or new.", "the_trajectory_in_r²SCAN": {"fs": 546, "steps": 122, "the_projectile's_greatest_depth_Å": -0.16, "its_closest_approaches_Å": {"Cu": 1.65}, "what_came_clear": [{"what": "Ar", "through": "the top", "clear_after_fs": 211, "kinetic_energy_far_away_eV": 1.26, "degrees_from_the_normal": 5, "turned_by_degrees": 175, "cost_of_the_rest_of_its_way_when_taken_out_eV": 0.06}], "greatest_kinetic_energy_of_one_of_the_slab's_atoms_eV": {"Cu": {"in_the_trajectory": 5.27, "from_a_head-on_collision_of_two_free_atoms": 23.7}}, "where_the_energy_is_at_the_end_eV": {"the_motion_of_all_that_left": 1.26, "the_motion_of_all_that_stayed": 4.01, "potential_energy": 5.92, "taken_up_by_friction": 13.94, "lost_by_the_total's_error": -0.13}, "some_steps": {"columns": ["fs", "the projectile's depth, Å", "its kinetic energy, eV", "its nearest atom, Å", "the slab's kinetic energy, eV", "the potential energy, eV"], "rows": [[1.2, -3.72, 25.03, "Cu 3.97", 0.0, -0.03], [7.1, -3.07, 24.96, "Cu 3.37", 0.0, 0.01], [13.0, -2.42, 24.58, "Cu 2.80", 0.0, 0.37], [19.1, -1.77, 23.01, "Cu 2.26", 0.01, 1.9], [25.5, -1.13, 17.38, "Cu 1.82", 0.26, 7.25], [30.1, -0.76, 9.96, "Cu 1.66", 1.76, 13.23], [36.6, -0.42, 2.75, "Cu 1.70", 8.33, 13.77], [78.4, -0.32, 0.37, "Cu 2.66", 13.12, 11.24], [111.6, -0.93, 1.02, "Cu 3.15", 7.55, 14.34], [140.1, -1.6, 1.27, "Cu 3.44", 6.36, 13.88], [168.5, -2.31, 1.34, "Cu 3.83", 7.53, 11.12], [192.2, -2.91, 1.33, "Cu 4.17", 7.12, 10.25], [235.1, null, null, null, 5.21, 10.28], [528.0, null, null, null, 3.42, 6.72]]}}, "the_hardest_collision": {"about": "The step with the greatest force on the projectile, before anything had left. Its potential energy counts from the slab at rest and the projectile far away, and is a single point in each method on r²SCAN's structures. ", "fs": 30.1, "depth_Å": -0.76, "nearest_atom": "Cu", "distance_Å": 1.66, "r²SCAN_force_eV_per_Å": 24.1, "the_projectile's_kinetic_energy_eV": 9.96, "potential_energy_eV": {"r²SCAN": 13.23, "r²SCAN+rVV10": 13.0, "PBEsol": 12.44, "RPBE": 14.57}, "the_methods'_spread": "2.13 eV, which is 9% of the impact's energy", "potential_energy_in_tests_eV": {"r²SCAN with a cutoff of 600 eV": 13.14, "r²SCAN with more k-points": 12.97}}, "starting_structure": {"about": "36 atoms at and beneath the first contact, relaxed in r²SCAN. All places are in Cartesian Å, with x and y from the aim, and z from the host's top. The line of flight crosses x = y = 0 at z = 2.00.", "cell": [[13.081, 5.035, 0.0], [-10.901, 8.811, 0.0], [0.0, 0.0, 22.2]], "atoms": ["Cu 0.75 1.18 0.00", "Cu -1.43 -0.08 0.00", "Cu 0.75 -1.35 0.00", "Cu -1.44 2.43 0.00", "Cu 2.93 -0.08 0.00", "Cu -1.44 -2.60 0.00", "Cu 0.75 3.70 0.00", "Cu -3.61 1.17 0.00", "Cu 2.93 2.43 0.00", "Cu -3.61 -1.34 0.00", "Cu 2.93 -2.60 0.00", "Cu 0.75 -3.86 0.00", "Cu -1.43 4.95 0.00", "Cu -3.61 3.70 0.00", "Cu 5.11 1.17 0.00", "Cu -3.61 -3.86 0.00", "Cu 5.12 -1.35 0.00", "Cu 0.02 -0.08 -2.08", "Cu 0.02 2.43 -2.08", "Cu -2.16 1.18 -2.08", "Cu 2.20 1.18 -2.08", "Cu -2.16 -1.34 -2.08", "Cu 2.21 -1.34 -2.08", "Cu 0.03 -2.60 -2.08", "Cu -2.16 3.70 -2.08", "Cu 2.20 3.70 -2.08", "Cu -4.33 -0.08 -2.08", "Cu 4.38 -0.08 -2.08", "Cu -2.16 -3.86 -2.08", "Cu 2.20 -3.87 -2.08", "Cu -0.70 1.18 -4.16", "Cu 1.48 -0.08 -4.16", "Cu -0.71 -1.34 -4.15", "Cu 1.48 2.44 -4.15", "Cu -2.89 -0.08 -4.16", "Cu 1.47 -2.60 -4.16"]}, "run_times": ["r²SCAN relaxation in VASP (155 atoms): 2,697 s on 32 vCPUs (Intel Xeon).", "single points of a free atom or molecule in VASP, in several spin states (r²SCAN), 2 runs (1 atoms): 32 to 34 s each on 16 vCPUs (AMD EPYC, Intel Xeon).", "a leg of a r²SCAN trajectory in VASP, 2 runs (156 atoms): 7,633 to 11,202 s each on 32 vCPUs (AMD EPYC).", "r²SCAN relaxation in VASP, after an impact, 2 runs (155 atoms): 3,405 to 7,082 s each on 32 vCPUs (AMD EPYC, Intel Xeon).", "single points in VASP (r²SCAN, r²SCAN+rVV10, PBEsol, RPBE), 2 runs (155 to 156 atoms): 1,386 to 1,543 s each on 32 vCPUs (AMD EPYC).", "single points of a free atom or molecule in VASP, in several spin states (r²SCAN, r²SCAN+rVV10, PBEsol, RPBE) (1 atoms): 54 s on 16 vCPUs (AMD EPYC).", "r²SCAN single point in VASP, with Bader's charges by critic2 (155 atoms): 992 s on 32 vCPUs (Intel Xeon).", "single point in VASP (r²SCAN), 4 runs (155 to 156 atoms): 721 to 3,451 s each on 32 vCPUs (AMD EPYC)."]}